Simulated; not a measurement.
{"formula": "BaSbSe2F", "space_group": "P-1", "property": "spin–orbit splittings at the band edges", "method": {"name": "r²SCAN with spin–orbit coupling", "program": "dft", "known_error": "In our tests on 11 semiconductors with no atom heavier than tellurium, r²SCAN's split-off energies were typically 5% under the measured ones (in Carrier and Wei, arXiv:cond-mat/0403409), while its gaps are usually too narrow, and its spin splittings have had only one test against measurement (Sakano et al., arXiv:1205.3005)."}, "notes": ["The bands, and so the gap, were made self-consistent with spin–orbit coupling, with no atom moved.", "The crystal has an inversion, which with time reversal keeps every level twofold, so no band's spins are split.", "Coordinates of k are in the reciprocal axes of the conventional cell.", "The remaining notes are on the crystal's structure and ground state.", "The gap in r²SCAN+rVV10 is typically 20 to 30% too narrow, by our tests."], "structure": {"cell": {"a": 6.23, "b": 6.332, "c": 13.815, "alpha": 85.1, "beta": 85.35, "gamma": 89.83}, "sites": [["Ba", "2i", 0.228, 0.476, 0.1078], ["Ba", "2i", 0.272, 0.0154, 0.8935], ["Sb", "2i", 0.2351, 0.9694, 0.3745], ["Sb", "2i", 0.2696, 0.621, 0.6253], ["Se", "2i", 0.1554, 0.3748, 0.3823], ["Se", "2i", 0.2114, 0.957, 0.1945], ["Se", "2i", 0.2876, 0.5282, 0.8044], ["Se", "2i", 0.3372, 0.03, 0.6284], ["F", "2i", -0.0001, 0.7511, 0.0016], ["F", "2i", 0.5003, 0.746, 0.0018]], "relaxed_in": "r²SCAN+rVV10", "starting_structure": "a measured one from the Crystallography Open Database"}, "values": {"r²SCAN_gap_without_the_coupling_eV": 1.45, "r²SCAN_gap_with_the_coupling_eV": 1.36, "valence_top_at": "near k = (0.19, 0.19, 0.04)", "conduction_bottom_at": "zone-boundary point k = (0, 0.5, 0)", "valence_spin_splitting_meV": 0, "valence_spin_splitting_coefficient_α_eV_Å": 0, "conduction_spin_splitting_meV": 0, "conduction_spin_splitting_coefficient_α_eV_Å": 0}, "ground_state": {"method": "r²SCAN+rVV10", "program": "dft", "energy_above_hull_meV_per_atom": 0, "magnetic_order": "none"}, "notes_on_the_results": {"notes": ["Without the coupling, neither edge is a threefold level that lies clear of the other bands, so no split-off energy is given."]}, "run_times": {"this_property": ["r²SCAN single point (20 atoms, 18 k-points): 11 s on 4 vCPUs (Intel Xeon 6975P-C).", "r²SCAN single point (20 atoms, 72 k-points): 31 s on 16 vCPUs (AMD EPYC).", "r²SCAN single point with band energies, 3 runs (20 atoms, 18 k-points): from 18 s (bands at 45 k-points) to 33 s (bands at 68 k-points) on 16 vCPUs, summing to 82 s.", "r²SCAN+SOC single point with band energies (20 atoms, 18 k-points, with a search for the band edges over many further k-points): 35 s on 16 vCPUs (AMD EPYC).", "Together these used 40 vCPU-minutes."]}}